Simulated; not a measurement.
{"series": "Permittivity and gap: rutile TiO₂ with n times 2 B for Ti and 1 O vacancy, in the lowest arrangement found, stress-free", "what_changes": "the share", "about": "These values are gathered from the members' own records, and the series may have further members that aren't given here. A pair of members is compared in the methods that have both. The methods disagree on it if two put it in opposite orders, each by more than any stated margin, and it's otherwise too close to tell if one is within that margin. Signs are counted likewise. A percentage is null where the mean size is within the margin. Agreement between methods doesn't show that they're right.", "quantities": [{"quantity": "1000 over the mean static permittivity", "methods_and_checks": [{"for": ["n = 0"], "about": "DFT in VASP at 0 K, in small ordered cells, from structures that the learned potential PET-MAD proposed. Each functional has its own relaxations. A ferroelectric cell's permittivity is that of one frozen domain. So a dopant or strain that makes it more polar can lower it here, and yet raise it at room temperature, by bringing the Curie point nearer. No such permittivity has a check against measurements. Of the checks against measurements that bear on such cells, r²SCAN+rVV10 passed 1 and missed 2, as the members' records say. Undoped rutile TiO₂ is much too soft here. Its permittivity in r²SCAN+rVV10 is about 270 along a and 440 along c, against a measured 90 and 167 at room temperature, and 115 and 251 at 4 K (Samara and Peercy). So it probably turns polar too readily with strain or dopants. In PBEsol even the stress-free crystal distorts, by its vibration at (½, ½, ¼), which the real one doesn't."}, {"for": ["n = 1 in 16 formula units, Ti₁₄B₂O₃₁", "n = 1 in 12 formula units, Ti₁₀B₂O₂₃", "n = 1 in 8 formula units, Ti₆B₂O₁₅"], "about": "DFT in VASP at 0 K, in small ordered cells, from structures that the learned potential PET-MAD proposed. Each functional has its own relaxations. A ferroelectric cell's permittivity is that of one frozen domain. So a dopant or strain that makes it more polar can lower it here, and yet raise it at room temperature, by bringing the Curie point nearer. No such permittivity has a check against measurements. Of the checks against measurements that bear on such cells, r²SCAN+rVV10 passed 1 and missed 3, as the members' records say. It missed the check of changes with doping and alloying. A doped cell is one arrangement in one shape of cell, either of which can decide the sign of a change. Undoped rutile TiO₂ is much too soft here. Its permittivity in r²SCAN+rVV10 is about 270 along a and 440 along c, against a measured 90 and 167 at room temperature, and 115 and 251 at 4 K (Samara and Peercy). So it probably turns polar too readily with strain or dopants. In PBEsol even the stress-free crystal distorts, by its vibration at (½, ½, ¼), which the real one doesn't."}], "members": [{"member": "n = 0", "note": "Its own record lists a doubt.", "r²SCAN+rVV10": 3.1, "PBEsol": 2.1, "LDA": 4.1}, {"member": "n = 1 in 16 formula units, Ti₁₄B₂O₃₁", "note": "By formal charges, its ions' shifts give a polarisation in µC/cm² of 26.9 in r²SCAN+rVV10, 27.1 in PBEsol and 27.1 in the LDA. Its own record lists a doubt.", "r²SCAN+rVV10": 12.6, "PBEsol": 10.9, "LDA": 13.9}, {"member": "n = 1 in 12 formula units, Ti₁₀B₂O₂₃", "note": "As the cell repeats, its added B atoms form endless rows of sites under 4.7 Å apart. By formal charges, its ions' shifts give a polarisation in µC/cm² of 21.8 in r²SCAN+rVV10, 22.5 in PBEsol and 23 in the LDA. Its own record lists a doubt.", "r²SCAN+rVV10": 14.2, "PBEsol": 11.9, "LDA": 15.7}, {"member": "n = 1 in 8 formula units, Ti₆B₂O₁₅", "note": "By formal charges, its ions' shifts give a polarisation in µC/cm² of 45 in r²SCAN+rVV10, 45.2 in PBEsol and 45.6 in the LDA. Its own record lists a doubt.", "r²SCAN+rVV10": 30.1, "PBEsol": 29.2, "LDA": 30.2}], "agreement": {"margin": 0.4, "all methods": {"on_each_member's_sign": {"agree": 4, "disagree": 0}, "on_each_pair's_order": {"agree": 6, "disagree": 0}}, "PBEsol against r²SCAN+rVV10": {"on_each_member's_sign": {"agree": 4, "disagree": 0}, "on_each_pair's_order": {"agree": 6, "disagree": 0}, "mean_difference": -1.48, "mean_absolute_difference_as_percent_of_the_mean_size": 9.8, "mean_absolute_difference_in_changes_between_members_as_percent_of_their_mean_size": 5.9}, "LDA against r²SCAN+rVV10": {"on_each_member's_sign": {"agree": 4, "disagree": 0}, "on_each_pair's_order": {"agree": 6, "disagree": 0}, "mean_difference": 0.975, "mean_absolute_difference_as_percent_of_the_mean_size": 6.5, "mean_absolute_difference_in_changes_between_members_as_percent_of_their_mean_size": 5.4}}}, {"quantity": "the permittivity between fields of ±1 MV/cm along the most polarisable axis", "methods_and_checks": [{"for": ["n = 0"], "about": "DFT in VASP at 0 K, in small ordered cells, from structures that the learned potential PET-MAD proposed. Each functional has its own relaxations. Of the checks against measurements that bear on such cells, r²SCAN+rVV10 passed none and missed 1, as the members' records say."}, {"for": ["n = 1 in 16 formula units, Ti₁₄B₂O₃₁", "n = 1 in 12 formula units, Ti₁₀B₂O₂₃", "n = 1 in 8 formula units, Ti₆B₂O₁₅"], "about": "DFT in VASP at 0 K, in small ordered cells, from structures that the learned potential PET-MAD proposed. Each functional has its own relaxations. Of the checks against measurements that bear on such cells, r²SCAN+rVV10 passed none and missed 1, as the members' records say. A doped cell is one arrangement in one shape of cell, either of which can decide the sign of a change."}], "members": [{"member": "n = 0", "note": "Its own record lists a doubt.", "r²SCAN+rVV10": 304.0, "PBEsol": 415.0, "LDA": 272.0}, {"member": "n = 1 in 16 formula units, Ti₁₄B₂O₃₁", "note": "Its own record lists a doubt.", "r²SCAN+rVV10": 81.8, "PBEsol": 98.5, "LDA": 79.0}, {"member": "n = 1 in 12 formula units, Ti₁₀B₂O₂₃", "note": "As the cell repeats, its added B atoms form endless rows of sites under 4.7 Å apart. Its own record lists a doubt.", "r²SCAN+rVV10": 75.1, "PBEsol": 92.3, "LDA": 68.3}, {"member": "n = 1 in 8 formula units, Ti₆B₂O₁₅", "note": "Its own record lists a doubt.", "r²SCAN+rVV10": 40.8, "PBEsol": 41.9, "LDA": 39.5}], "agreement": {"margin": 8.2, "all methods": {"on_each_member's_sign": {"agree": 4, "disagree": 0}, "on_each_pair's_order": {"agree": 5, "disagree": 0, "too_close_to_tell": 1}}, "PBEsol against r²SCAN+rVV10": {"on_each_member's_sign": {"agree": 4, "disagree": 0}, "on_each_pair's_order": {"agree": 5, "disagree": 0, "too_close_to_tell": 1}, "mean_difference": 36.5, "mean_absolute_difference_as_percent_of_the_mean_size": 29.1, "mean_absolute_difference_in_changes_between_members_as_percent_of_their_mean_size": 41.5}, "LDA against r²SCAN+rVV10": {"on_each_member's_sign": {"agree": 4, "disagree": 0}, "on_each_pair's_order": {"agree": 5, "disagree": 0, "too_close_to_tell": 1}, "mean_difference": -10.7, "mean_absolute_difference_as_percent_of_the_mean_size": 8.6, "mean_absolute_difference_in_changes_between_members_as_percent_of_their_mean_size": 12.1}}}, {"quantity": "the gap, in eV", "methods_and_checks": [{"for": ["n = 0"], "about": "DFT in VASP at 0 K, in small ordered cells, from structures that the learned potential PET-MAD proposed. Each functional has its own relaxations, but for the hybrids and any G₀W₀, which are on the r²SCAN+rVV10 structures. Of the checks against measurements that bear on such cells, HSE06 passed 1 and missed none, as the members' records say."}, {"for": ["n = 1 in 16 formula units, Ti₁₄B₂O₃₁", "n = 1 in 12 formula units, Ti₁₀B₂O₂₃", "n = 1 in 8 formula units, Ti₆B₂O₁₅"], "about": "DFT in VASP at 0 K, in small ordered cells, from structures that the learned potential PET-MAD proposed. Each functional has its own relaxations, but for the hybrids and any G₀W₀, which are on the r²SCAN+rVV10 structures. Of the checks against measurements that bear on such cells, HSE06 passed 1 and missed none, as the members' records say. A doped cell is one arrangement in one shape of cell, either of which can decide the sign of a change."}], "members": [{"member": "n = 0", "note": "Its own record lists a doubt.", "r²SCAN+rVV10": 2.21, "PBEsol": 1.87, "LDA": 1.84, "HSE06": 3.4, "dielectric-dependent hybrid": 3.0, "G₀W₀": 3.56}, {"member": "n = 1 in 16 formula units, Ti₁₄B₂O₃₁", "note": "Its own record lists a doubt.", "r²SCAN+rVV10": 2.5, "PBEsol": 2.12, "LDA": 2.1, "HSE06": 3.7, "dielectric-dependent hybrid": 3.5}, {"member": "n = 1 in 12 formula units, Ti₁₀B₂O₂₃", "note": "As the cell repeats, its added B atoms form endless rows of sites under 4.7 Å apart. Its own record lists a doubt.", "r²SCAN+rVV10": 2.52, "PBEsol": 2.14, "LDA": 2.11, "HSE06": 3.71, "dielectric-dependent hybrid": 3.58}, {"member": "n = 1 in 8 formula units, Ti₆B₂O₁₅", "note": "Its own record lists a doubt.", "r²SCAN+rVV10": 2.72, "PBEsol": 2.35, "LDA": 2.32, "HSE06": 3.95, "dielectric-dependent hybrid": 4.03}], "agreement": {"margin": 0.02, "all methods": {"on_each_member's_sign": {"agree": 4, "disagree": 0}, "on_each_pair's_order": {"agree": 5, "disagree": 0, "too_close_to_tell": 1}}, "PBEsol against r²SCAN+rVV10": {"on_each_member's_sign": {"agree": 4, "disagree": 0}, "on_each_pair's_order": {"agree": 5, "disagree": 0, "too_close_to_tell": 1}, "mean_difference": -0.367, "mean_absolute_difference_as_percent_of_the_mean_size": 14.8, "mean_absolute_difference_in_changes_between_members_as_percent_of_their_mean_size": 8.4}, "LDA against r²SCAN+rVV10": {"on_each_member's_sign": {"agree": 4, "disagree": 0}, "on_each_pair's_order": {"agree": 5, "disagree": 0, "too_close_to_tell": 1}, "mean_difference": -0.395, "mean_absolute_difference_as_percent_of_the_mean_size": 15.9, "mean_absolute_difference_in_changes_between_members_as_percent_of_their_mean_size": 7.7}, "HSE06 against r²SCAN+rVV10": {"on_each_member's_sign": {"agree": 4, "disagree": 0}, "on_each_pair's_order": {"agree": 5, "disagree": 0, "too_close_to_tell": 1}, "mean_difference": 1.2, "mean_absolute_difference_as_percent_of_the_mean_size": 48.3, "mean_absolute_difference_in_changes_between_members_as_percent_of_their_mean_size": 8.4}, "dielectric-dependent hybrid against r²SCAN+rVV10": {"on_each_member's_sign": {"agree": 4, "disagree": 0}, "on_each_pair's_order": {"agree": 5, "disagree": 0, "too_close_to_tell": 1}, "mean_difference": 1.04, "mean_absolute_difference_as_percent_of_the_mean_size": 41.8, "mean_absolute_difference_in_changes_between_members_as_percent_of_their_mean_size": 104.5}}}]}